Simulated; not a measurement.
{"formula": "GaAlS3", "space_group": "Cc", "property": "quasiparticle band gap", "method": {"name": "G₀W₀ from r²SCAN, without phonons or spin–orbit coupling, but for the values that name the coupling", "program": "dft", "known_error": "In our tests on 44 semiconductors without heavy atoms, none an oxide, G₀W₀ from r²SCAN missed the measured band gap by 0.15 eV on average, and was more often too wide."}, "notes": ["For the gap with spin–orbit coupling, each band edge is moved as the coupling moves it in r²SCAN.", "Excitons absorb light below this gap: by some tens of meV in a covalent semiconductor, by up to several tenths of an eV in an oxide, and by 1 to 4 eV where molecular ions or separate groups, such as NO₂⁻ or VO₄³⁻, hold them.", "The DFT code gives the quasiparticle levels, and our own scripts extrapolate them in plane waves and k-points and interpolate them onto a denser mesh of k-points.", "Coordinates of k are in the reciprocal axes of the conventional cell."], "caution": "Some of these results are doubtful; see the notes after them.", "values": {"band_gap_eV": 3.95, "gap_type": "direct, or nearly so", "valence_top_at": "Γ", "conduction_bottom_at": "Γ", "least_direct_gap_eV": 3.95, "numerical_error_eV": 0.05, "quasiparticle_weight_at_valence_top": 0.77, "quasiparticle_weight_at_conduction_bottom": 0.8, "gap_between_the_same_states_in_r²SCAN_eV": 2.77, "gap_between_the_same_states_with_bare_exchange_eV": 9.8, "band_gap_with_spin_orbit_eV": 3.95, "least_direct_gap_with_spin_orbit_eV": 3.95}, "structure": {"cell": {"a": 11.277, "b": 6.476, "c": 7.04, "beta": 121.31}, "sites": [["Ga", "4a", 0, 0.0996, 0], ["Al", "4a", 0.1583, 0.4325, 0.4885], ["S", "4a", 0.127, 0.09, 0.3844], ["S", "4a", 0.2933, 0.4208, 0.8701], ["S", "4a", 0.4588, 0.0887, 0.3562]], "relaxed_in": "r²SCAN", "starting_structure": "a calculated one, made by putting other elements into a structure from the Materials Project or the Crystallography Open Database and relaxing it with the learned potential PET-OMat"}, "ground_state": {"method": "r²SCAN", "program": "dft", "energy_above_hull_meV_per_atom": 10, "band_gap_eV": 2.76, "magnetic_order": "none"}, "notes_on_the_results": {"notes": ["Other k-points, in another valley or along a flat band, lie so near an edge in energy that whether the gap is direct is too close to tell. Taken at face value, the valence band is about as high at a point near k = (0, 0.27, 0) as at Γ.", "On 32 k-points, with the screening and the empty bands cut off at 100 eV, G₀W₀'s gap is an unconverged 3.93 eV. Extrapolating the mesh, from 16 and 32 points, changes that by 0.00 eV. Extrapolating the basis, by runs with harder PAW files and cutoffs of up to 260 eV on a coarser mesh, and by a remainder that is fitted to higher cutoffs in small cells, changes it by +0.02 eV. The numerical error is about ±0.05 eV, mostly from the basis.", "Spin–orbit coupling changes r²SCAN's gap by under 0.02 eV.", "The remaining notes are on the crystal's structure and ground state.", "The crystal lies 10 meV per atom above another structure of this formula, one built by analogy with a form of GaCrSe₃, in space group Pnma."]}, "run_times": {"this_property": ["G₀W₀@r²SCAN quasiparticle energies with their ground state, 4 runs (10 atoms): from 8 s (4 k-points, 533 bands, 100 eV screening cutoff) to 28 s (4 k-points, 1,107 bands, 165 eV screening cutoff) on 4 vCPUs (Intel Xeon), summing to 78 s.", "G₀W₀@r²SCAN quasiparticle energies with their ground state, 2 runs (10 atoms): 29 s (32 k-points, 533 bands, 100 eV screening cutoff) and 60 s (4 k-points, 2,141 bands, 260 eV screening cutoff) on 16 vCPUs (Intel Xeon).", "r²SCAN single point with band energies, 2 runs (10 atoms, 48 k-points): 6 s (bands at 7 k-points) and 6 s (bands at 1 k-point) on 4 vCPUs (Intel Xeon).", "r²SCAN+SOC single point with band energies (10 atoms, 48 k-points, with a search for the band edges over many further k-points): 12 s on 16 vCPUs (Intel Xeon).", "Together these used 33 vCPU-minutes."]}}